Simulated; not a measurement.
{"formula": "RbPb2YCl8", "space_group": "P2/m", "property": "Bader charges", "method": {"name": "r²SCAN+rVV10, with Bader's analysis of the density", "program": "our DFT code", "known_error": "In our tests on over 100 crystals, our DFT code's and VASP's mean charges of an element differed by 0.01 e in the median, and by about 0.3 e at most, in perchlorates, where our DFT code's match a calculation with all the electrons."}, "notes": ["Sites are numbered by element in the order of the structure's list, and are given only where an element's atoms differ by 0.05 e or more.", "A Bader charge is not an oxidation state: in a salt it's usually smaller, and in an alloy it also counts how the atoms share the space.", "Our own script averages the atoms' charges, and gives any maximum of the density on a bond between two like atoms of a non-metal or metalloid to those atoms.", "The values leave out spin–orbit coupling.", "The remaining notes are on the crystal's structure and ground state.", "The gap of a halide in r²SCAN+rVV10 is typically 25 to 35% too narrow, by our tests.", "With spin–orbit coupling a gap in r²SCAN+rVV10 is usually too narrow, so it needn't be nearer the real one than the gap without."], "values": {"mean_charges_e": {"Rb": 0.86, "Pb": 1.37, "Y": 2.19, "Cl": -0.72}, "charges_of_unlike_sites_e": {"Cl1": -0.69, "Cl2": -0.73, "Cl3": -0.74}, "mean_basin_volumes_Å3": {"Rb": 27.0, "Pb": 25.2, "Y": 14.1, "Cl": 34.8}}, "structure": {"cell": {"a": 6.482, "b": 8.889, "c": 6.628, "beta": 90.58}, "sites": [["Rb", "1a", 0, 0, 0], ["Pb", "2l", 0.5, 0.2502, 0.5], ["Y", "1b", 0, 0.5, 0], ["Cl", "2m", 0.2585, 0, 0.6047], ["Cl", "2n", 0.229, 0.5, 0.6669], ["Cl", "4o", 0.2475, 0.2892, 0.1425]], "relaxed_in": "r²SCAN+rVV10", "starting_structure": "a calculated one from the Alexandria database"}, "ground_state": {"method": "r²SCAN+rVV10", "program": "our DFT code", "energy_above_hull_meV_per_atom": 81, "magnetic_order": "none"}, "notes_on_the_results": {"notes": ["The basins leave out 3% of the cell, where the density is under 0.001 electrons per bohr³."]}, "run_times": {"this_property": ["Our DFT code, r²SCAN+rVV10 single point with Bader charges (12 atoms, 96 k-points): 5 s on 16 vCPUs (AMD EPYC)."]}}